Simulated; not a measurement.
{"formula": "Ag2TaSbO6", "space_group": "Fm-3m", "property": "lattice thermal conductivity", "of": {"temperature_K": 300}, "method": {"name": "harmonic phonons by finite displacements in r²SCAN", "program": "Our DFT code for the forces and phonopy 4.13 for the interpolation, with our own scripts for the force constants and sums", "known_error": "In our tests of r²SCAN, 11 of 136 crystals with a measured structure had an imaginary mode, and in 7 crystals whose lowest mode was at 20i to 73i cm⁻¹, VASP's lay within 9 cm⁻¹ of it."}, "notes": ["The values leave out spin–orbit coupling.", "The remaining notes are on the crystal's structure and ground state.", "r²SCAN puts Cu's and Ag's filled d levels too high, so such a compound's gap is typically 0.8 to 1.5 eV too narrow, and can close."], "caution": "Some of these results are doubtful; see the notes after them.", "structure": {"cell": {"a": 7.876}, "sites": [["Ag", "8c", 0.25, 0.25, 0.25], ["Ta", "4a", 0, 0, 0], ["Sb", "4b", 0.5, 0.5, 0.5], ["O", "24e", 0.2506, 0, 0]], "relaxed_in": "r²SCAN", "starting_structure": "a calculated one from the Alexandria database"}, "values": {"conductivity_W_per_m_K": null}, "ground_state": {"method": "r²SCAN", "program": "our DFT code", "energy_above_hull_meV_per_atom": 52, "magnetic_order": "none"}, "notes_on_the_results": {"notes": ["No conductivity was calculated, since the Boltzmann equation needs every phonon to be real.", "There are imaginary modes at 3 of the 6 wavevectors that were calculated. The lowest calculated mode is 150i cm⁻¹ at Γ. It has 100% of its kinetic energy on O. O moves furthest. So the crystal would distort at 0 K, unless zero-point motion prevents it. Heat can make such a structure stable, which harmonic phonons can't show."]}, "run_times": {"this_property": ["Our DFT code, r²SCAN single point, 5 runs (10 atoms, 256 k-points): 15 to 55 s each on 4 vCPUs (Intel Xeon), summing to 3.6 min.", "Our DFT code, r²SCAN single point, 20 runs: from 15 s (20 atoms, 128 k-points) to 81 s (40 atoms, 64 k-points) on 16 vCPUs (Intel Xeon), summing to 15 min.", "Our DFT code, r²SCAN DFPT permittivity and Born charges with their ground state (10 atoms, 5×5×5 k-mesh, further k-points of its own for the field's response): 14 s on 4 vCPUs (Intel Xeon).", "phonopy, phonon spectrum and thermal properties from given force constants (10 atoms): 4 s on 4 vCPUs (AMD EPYC).", "phonopy, phonon density of states from given force constants (10 atoms): 3 s on 4 vCPUs (AMD EPYC).", "Together these used 4.3 vCPU-hours."]}}